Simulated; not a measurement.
{"defect": "a vacancy of O", "place": "1.3 Å into the amorphous SiO₂ from interface 1, 4H-SiC(1-100) under SiO₂", "stack": "SiO₂ on 4H-SiC(1-100)", "series": ["the O vacancy in a stack of SiO₂ on 4H-SiC(1-100), by its depth at interface 1, 4H-SiC(1-100) under SiO₂"], "model": "The clean cell has 265 atoms and is 12.3 × 10.1 Å in the plane. It repeats 13 Å of 4H-SiC and 12 Å of amorphous SiO₂, with no vacuum. In the plane the 4H-SiC has r²SCAN's lattice constant (a = 3.078 Å). The film is one small, fully bonded network of about 2.2 g/cm³, which stands in for the glass. Interface 1 has seven Si–O, four C–Si and three C–O bonds to the film. Interface 2 has seven Si–O, five C–Si and two C–O bonds to the film. The cell is one of 48 networks that were annealed by switching bonds under a model of springs, with four H atoms on chosen sorts of site. The learned potential PET-MAD relaxed the lowest, and r²SCAN chose among eight for a low energy, a clean gap, a small field in the channel and a usual density. The cell was aged until 47 anneals and pushes with PET-MAD proposed nothing that r²SCAN put 0.01 eV lower. r²SCAN then relaxed its atoms and its period. A real interface has many local structures, and this is only one.", "method": "Plane-wave PAW DFT in our DFT code, with waves that fade out about a cutoff of 510 eV and end at 561, the one k-point (¼, ¼, ¼) and 0.01 eV of Gaussian smearing. The meta-GGA r²SCAN and the screened hybrid HSE06 each relaxed all the atoms, at a fixed lattice. The learned potential PET-MAD, which knows no charge, relaxed 48 starts near this site and proposed 12 forms. Rough neutral single points, and then the relaxed states' orbitals, suggested which charges could be stable with the Fermi level between about -1.6 and 4.7 eV on HSE06's scale below. No charge past ±4 was tried, nor past ±2 in a cell that differs from the clean one only by an O atom or an added H. r²SCAN relaxed the likeliest forms, and some that were built by rule, with the charge +2, +1 or 0. In each charge that it held, it also relaxed any new form among the lowest two that another learned potential found from those forms and 32 or more distortions. That search had two rounds, whose starts and forms are counted together, repeats included. The second had more and other distortions, and handed up to twice as many forms to r²SCAN. HSE06 relaxed the lowest of them and further starts, with the charge +2, +1 or 0. Each charge's lowest state was then solved again, in every functional, with a free spin and a search for lower electronic states. A charge counts only if it stays at the defect. Its periodic images are removed by this study's own solution of Komsa and Pasquarello's model, with a Gaussian charge and a fitted dipole between layers of calculated permittivity, lined up at the far atoms. As a check, HSE06 relaxed each state again in a cell of twice the area, without that search. A layer's band edges are calculated apart, in the same functional on a k-mesh, and lined up by the potential at its inner atoms. They are the bulk material's, and lack a thin layer's confinement, though a monolayer's are those of the lone sheet. A crystal's have r²SCAN's shift from spin–orbit coupling, which nothing else has, and a glass's lie in the tails of its bands. No energy has vibrations or temperature.", "known_errors": "Against 10 measured levels of dangling bonds at Si and SiC under SiO₂, HSE06 was 0.58 eV off on average (28% of the gap). That failed our check, as it did no better between like cases than predicting no change. On Si its +1/0 levels were on average 0.31 eV too low (28%), and its 0/−1 levels 0.13 eV too high (12%). On SiC those of a C adatom over a second-layer C, which may not be the measured centre, were 2.01 eV too high (62%). On the hollow site, which was tried afterwards, its +1/0 level was 0.43 eV too low (13%), and its 0/−1 level 0.92 eV too high (28%). Against 46 measured levels of main-group defects in bulk crystals, placed in the middle of such stacks' channels, HSE06 gave a value for 43, and was 0.13 eV off on average (7% of the gap). That missed our marks, but beat predicting no change between like cases. Against 24 measured levels of transition metals placed likewise, HSE06 was 0.18 eV off on average (13% of the gap). That passed our check. Against 9 measured levels in insulators, which are less surely assigned, HSE06 gave a value for 7, and was 0.54 eV off on average (8% of the insulator's calculated gap), mostly too low. That missed our marks, but beat predicting no change between like cases. Against 36 measured valence offsets at insulators, HSE06 was 0.73 eV off on average (36% of their size), mostly too low. That missed our marks, but beat predicting no change between like cases. HSE06's isotropic hyperfine couplings were a median of 22% from 9 measured ones. That missed our marks, but beat predicting no change between like cases. A 4×4 k-mesh moved r²SCAN's formation energies of seven defects by up to 0.03 eV (about 1%) in a stack on Si that is 12 Å wide, and a Si vacancy's by 0.18 eV (about 5%) in one of 11 Å. The search for forms had one round unless the method says two, and it can miss a lower one, above all in a glass. After one round, a harder search put some charge over 0.1 eV lower in r²SCAN in 18 of 70 random defects, by 0.55 eV on average (19% of those formation energies) and up to 1.3. After two, a third round did so in 8 of 50 others, by 0.47 eV on average (23% of those formation energies) and up to 1.0. A state with fewer than two unpaired electrons had our DFT code's light search for lower electronic states, and its standard one lowered none of 180 such states. In 139 defects, VASP's r²SCAN levels on the same structures differed by 0.02 eV on average (0.8% of the first layer's HSE06 gap).", "notes": ["In HSE06's charge +2 the defect's rebonding has left Si192 short of a bond, about 5 Å away and 0.7 Å into the amorphous SiO₂ from interface 1, 4H-SiC(1-100) under SiO₂. A carrier on such an atom counts as staying at the defect, but the place given and the model of the images don't follow it there. ", "A cell of twice the area moves HSE06's energy of charge +2 by -0.58 eV, so the values aren't converged to better than that.", "In HSE06's charge +1 the atoms that have moved or rebonded reach nearly or right across the cell, so that form may need its own periodic images. ", "The defect may have further levels in its own layer's wider gap, since a charge whose orbital lies in the bands of 4H-SiC can't be kept on it here.", "At a level outside the gap of 4H-SiC, one of the two charges would in time give its carrier to those bands. It stays at the defect here, since this thin cell's gap is wider or its own atoms hold it."], "conventions": "Edges, levels and orbitals count from each functional's own valence edge of 4H-SiC, where that layer comes nearest to the defect. A formation energy has the Fermi level there, and exchanges atoms with O₂ molecules. Atoms keep their numbers in the clean stack. The near atoms' places count from the defect's centre, with z across the layers. Each is at its periodic image nearest that, so a bond may cross the cell's edge. An IAO charge is an atom's charge in our DFT code's intrinsic atomic orbitals. A distortion includes any shift of whole layers against each other, which so small a cell can exaggerate.", "the_site_in_the_clean_stack_in_HSE06": {"atoms": [{"atom": "O249", "bonds_angstrom": ["Si 1.608", "Si 1.609"], "bond_angles_degrees": [130.1], "iao_charge": -0.9}], "distances_between_its_neighbours_angstrom": [2.92]}, "band_edges_eV": {"HSE06": {"4H-SiC": {"valence": 0.0, "conduction": 3.13}, "amorphous SiO₂": {"valence": -2.18, "conduction": 5.29}}, "HISS": {"4H-SiC": {"valence": 0.0, "conduction": 3.67}, "amorphous SiO₂": {"valence": -2.51, "conduction": 6.03}}, "TASK": {"4H-SiC": {"valence": 0.0, "conduction": 2.96}, "amorphous SiO₂": {"valence": -1.99, "conduction": 6.51}}, "r²SCAN": {"4H-SiC": {"valence": 0.0, "conduction": 2.6}, "amorphous SiO₂": {"valence": -1.76, "conduction": 4.6}}, "G₀W₀ from HSE06, in the bulk crystal, on HSE06's scale, with no like correction to the defect's levels": {"known_error": "G₀W₀'s edges aren't shown to be better than the hybrids'. It has no vertex terms or vibrations, its gap of Si is 1.41 eV, or 26% over the 1.12 measured at room temperature, and a start from r²SCAN made seven crystals' gaps 6 to 15% narrower.", "4H-SiC": {"valence": -0.68, "conduction": 3.01}}}, "lowest held charges as the Fermi level rises through the gap of 4H-SiC": {"HSE06": ["0"], "HISS": ["+2", "0"], "TASK": ["0"], "r²SCAN": ["0"]}, "charge_transition_levels": [{"charges": "+2/+1", "eV": {"HSE06": 0.67, "HISS": 0.94, "TASK": 0.45, "r²SCAN": 0.21}, "against 4H-SiC": {"in the gap": ["HSE06", "HISS", "TASK", "r²SCAN"]}, "in_HSE06": {"both_charges_can_be_the_lowest": false, "mass_weighted_distortion_angstrom_root_u": 5.3, "note": "The two charges differ in their bonds, so the distortion and any relaxation energy include that rebonding, which may have a barrier.", "from the edges of 4H-SiC, eV": {"over_valence": 0.67, "under_conduction": 2.47}, "from the edges of amorphous SiO₂, eV": {"over_valence": 2.85, "under_conduction": 4.62}, "at the fixed atoms of charge +2": {"vertical_level_eV": 2.56, "relaxation_energy_eV": 1.89}}}, {"charges": "+2/0", "eV": {"HSE06": -0.22, "HISS": 0.04, "TASK": -0.61, "r²SCAN": -0.61}, "against 4H-SiC": {"under the valence edge": ["HSE06", "TASK", "r²SCAN"], "in the gap": ["HISS"]}, "in_HSE06": {"both_charges_can_be_the_lowest": true, "mass_weighted_distortion_angstrom_root_u": 9.5, "note": "The two charges differ in their bonds, so the distortion and any relaxation energy include that rebonding, which may have a barrier.", "from the edges of 4H-SiC, eV": {"over_valence": -0.22, "under_conduction": 3.36}, "from the edges of amorphous SiO₂, eV": {"over_valence": 1.96, "under_conduction": 5.51}, "eV in a cell of twice the area": 0.07}}, {"charges": "+1/0", "eV": {"HSE06": -1.11, "HISS": -0.86, "TASK": -1.68, "r²SCAN": -1.44}, "against 4H-SiC": {"under the valence edge": ["HSE06", "HISS", "TASK", "r²SCAN"]}, "in_HSE06": {"both_charges_can_be_the_lowest": false, "mass_weighted_distortion_angstrom_root_u": 10.8, "note": "The two charges differ in their bonds, so the distortion and any relaxation energy include that rebonding, which may have a barrier.", "from the edges of 4H-SiC, eV": {"over_valence": -1.11, "under_conduction": 4.24}, "from the edges of amorphous SiO₂, eV": {"over_valence": 1.07, "under_conduction": 6.4}, "at the fixed atoms of charge +1": {"vertical_level_eV": 2.75, "relaxation_energy_eV": 3.86}}}], "U = E(q+1) + E(q−1) − 2E(q), in eV, by q": {"+1": {"HSE06": -1.78, "HISS": -1.81, "TASK": -2.13, "r²SCAN": -1.65}}, "charge_states": [{"charge": "+2", "formation_energy_eV": {"HSE06": 5.31, "HISS": 5.15, "r²SCAN": 6.34}, "in_HSE06": {"net_spin_moment_mu_B": 0, "atoms": [{"atom": "Si169", "bonds_angstrom": {"O215": 1.573, "O230": 1.575, "C143": 1.765}, "bond_angles_degrees": [115.4, 115.6, 127.0], "iao_charge": 1.64, "iao_charge_in_the_clean_stack": 1.65}, {"atom": "Si173", "bonds_angstrom": {"O231": 1.595, "O228": 1.645, "O210": 1.691, "C138": 1.892}, "bond_angles_degrees": [100.5, 102.8, 104.6, 104.9, 120.4, 125.2], "iao_charge": 1.63, "iao_charge_in_the_clean_stack": 1.66}, {"atom": "Si192", "bonds_angstrom": {"O261": 1.54, "O225": 1.61, "C144": 1.8}, "bond_angles_degrees": [112.9, 113.4, 133.2], "iao_charge": 1.61, "iao_charge_in_the_clean_stack": 1.64}, {"atom": "O210", "bonds_angstrom": {"C150": 1.464, "Si173": 1.691}, "bond_angles_degrees": [122.0], "iao_charge": -0.65, "iao_charge_in_the_clean_stack": -0.65}], "distances_across_the_defect_angstrom": {"Si169–Si173": 4.03}, "new_bonds_angstrom": {"Si173–O210": 1.69}, "broken_bonds_angstrom": {"Si192–O210": 3.28}, "largest_move_of_a_host_atom_angstrom": {"within 5 Å": 1.14, "beyond": 0.49}, "localised_orbitals": [{"eV": 2.24, "spin": "both", "filling": 0.0, "share_on_the_near_atoms": 0.47, "largest_shares": {"Si169": 0.25, "Si192": 0.11, "Si131": 0.05, "O215": 0.05}}], "included_correction_for_periodic_images_eV": 0.53, "near_atoms_angstrom": {"Si169": [1.61, 0.11, -0.94], "O231": [-2.15, -0.24, 0.67], "O230": [2.18, -0.8, 0.21], "O215": [1.51, 1.68, -0.95], "Si173": [-2.41, 0.19, -0.84], "O200": [0.45, -2.65, -0.28], "O228": [-1.86, 1.74, -0.94], "C138": [-1.64, -0.63, -2.36], "C143": [1.45, -0.67, -2.51], "O242": [1.25, 2.48, 1.56], "Si180": [2.07, -2.48, -0.03], "O235": [-1.07, -0.33, 3.05], "Si129": [-0.13, 0.0, -3.31], "Si184": [-2.44, -0.6, 2.22], "C155": [0.02, -3.19, -1.57], "O212": [1.41, -1.38, 2.96], "Si137": [-1.6, -2.51, -2.34], "O210": [-4.05, -0.15, -1.1], "O261": [4.78, -0.14, 0.67], "C150": [-4.54, -0.64, -2.39], "C144": [4.6, -0.69, -2.34], "Si192": [5.11, -0.9, -0.63], "O225": [5.91, -2.27, -0.37]}}, "change of HSE06's formation energy in a cell of twice the area, eV": -0.58}, {"charge": "+1", "formation_energy_eV": {"HSE06": 5.98, "HISS": 6.09, "r²SCAN": 6.55}, "in_HSE06": {"net_spin_moment_mu_B": 1, "atoms": [{"atom": "Si169", "bonds_angstrom": {"O215": 1.626, "O230": 1.816, "C143": 1.852}, "bond_angles_degrees": [97.1, 106.0, 119.5], "iao_charge": 1.18, "iao_charge_in_the_clean_stack": 1.65}, {"atom": "Si173", "bonds_angstrom": {"O231": 1.598, "O228": 1.645, "O210": 1.684, "C138": 1.888}, "bond_angles_degrees": [100.4, 103.4, 104.0, 104.8, 119.8, 126.0], "iao_charge": 1.63, "iao_charge_in_the_clean_stack": 1.66}, {"atom": "Si192", "bonds_angstrom": {"O261": 1.582, "O225": 1.665, "C144": 1.834, "O230": 1.848}, "bond_angles_degrees": [95.4, 101.1, 102.7, 103.7, 120.3, 135.6], "iao_charge": 1.59, "iao_charge_in_the_clean_stack": 1.64}, {"atom": "O210", "bonds_angstrom": {"C150": 1.463, "Si173": 1.684}, "bond_angles_degrees": [122.6], "iao_charge": -0.65, "iao_charge_in_the_clean_stack": -0.65}], "distances_across_the_defect_angstrom": {"Si169–Si173": 3.87}, "new_bonds_angstrom": {"Si173–O210": 1.68, "Si192–O230": 1.85}, "broken_bonds_angstrom": {"Si192–O210": 3.78}, "largest_move_of_a_host_atom_angstrom": {"within 5 Å": 1.16, "beyond": 0.23}, "hirshfeld_spins": {"Si169": 0.61}, "hyperfine_couplings_MHz": [{"atom": "Si169", "isotope": "Si-29", "isotropic": -1147.4, "principal_values": [-1273.0, -1085.6, -1083.6]}, {"atom": "O215", "isotope": "O-17", "isotropic": -67.1, "principal_values": [-90.0, -56.3, -55.0]}, {"atom": "O230", "isotope": "O-17", "isotropic": -69.2, "principal_values": [-82.2, -63.0, -62.6]}, {"atom": "C143", "isotope": "C-13", "isotropic": 42.5, "principal_values": [33.2, 33.3, 61.1]}], "localised_orbitals": [{"eV": -0.38, "spin": "up", "filling": 1.0, "share_on_the_near_atoms": 0.7, "largest_shares": {"Si169": 0.39, "C143": 0.09, "O215": 0.07}}, {"eV": 2.4, "spin": "down", "filling": 0.0, "share_on_the_near_atoms": 0.85, "largest_shares": {"Si169": 0.52, "C143": 0.08}}], "included_correction_for_periodic_images_eV": 0.15, "near_atoms_angstrom": {"Si169": [1.45, 0.04, -0.78], "O231": [-2.17, -0.23, 0.68], "O215": [1.64, 1.64, -0.97], "Si173": [-2.41, 0.2, -0.84], "O200": [0.58, -2.6, -0.3], "O228": [-1.86, 1.75, -0.93], "C138": [-1.65, -0.62, -2.36], "C143": [1.45, -0.68, -2.49], "O230": [2.82, -0.95, -0.12], "O242": [1.24, 2.5, 1.55], "O235": [-1.09, -0.32, 3.07], "Si129": [-0.12, -0.02, -3.28], "Si184": [-2.46, -0.58, 2.23], "Si180": [2.23, -2.59, -0.14], "O212": [1.39, -1.38, 2.86], "C155": [0.04, -3.17, -1.56], "Si137": [-1.61, -2.5, -2.31], "O210": [-4.04, -0.12, -1.1], "Si192": [4.62, -0.92, -0.54], "O261": [5.05, -0.04, 0.7], "C150": [-4.55, -0.63, -2.37], "C144": [4.55, -0.69, -2.36], "O225": [5.55, -2.29, -0.35]}}}, {"charge": "0", "formation_energy_eV": {"HSE06": 4.87, "HISS": 5.22, "r²SCAN": 5.11}, "in_HSE06": {"net_spin_moment_mu_B": 0, "atoms": [{"atom": "Si169", "bonds_angstrom": {"O230": 1.645, "O215": 1.647, "C143": 1.886, "Si173": 2.377}, "bond_angles_degrees": [102.7, 102.8, 102.8, 104.5, 114.9, 126.6], "iao_charge": 1.19, "iao_charge_in_the_clean_stack": 1.65}, {"atom": "Si173", "bonds_angstrom": {"O231": 1.623, "O228": 1.648, "C138": 1.909, "Si169": 2.377}, "bond_angles_degrees": [97.3, 103.9, 104.8, 105.8, 117.0, 125.9], "iao_charge": 1.21, "iao_charge_in_the_clean_stack": 1.66}], "distances_across_the_defect_angstrom": {"Si169–Si173": 2.38}, "new_bonds_angstrom": {"Si169–Si173": 2.38}, "largest_move_of_a_host_atom_angstrom": {"within 5 Å": 0.39, "beyond": 0.17}, "included_correction_for_periodic_images_eV": 0.0, "near_atoms_angstrom": {"Si173": [-1.2, 0.24, -0.65], "Si169": [1.17, 0.11, -0.79], "O231": [-2.1, -0.2, 0.63], "O230": [2.16, -0.76, 0.18], "O215": [1.6, 1.69, -0.98], "O228": [-1.53, 1.83, -0.9], "O200": [0.46, -2.64, -0.3], "C138": [-1.59, -0.61, -2.31], "C143": [1.44, -0.66, -2.49], "O242": [1.24, 2.46, 1.55], "Si180": [2.1, -2.39, -0.08], "O235": [-1.01, -0.32, 3.04], "Si184": [-2.38, -0.57, 2.18], "Si129": [-0.09, -0.02, -3.34], "C155": [0.02, -3.19, -1.57], "O212": [1.48, -1.39, 2.99], "Si137": [-1.59, -2.5, -2.32]}}, "change of HSE06's formation energy in a cell of twice the area, eV": 0.01}], "to_add_to_HSE06's_formation_energies_eV": {"with O from amorphous SiO₂ that is in equilibrium with the element Si": -4.29}, "agreement_of_the_functionals": {"formation_energies_of_one_sign": "3 of 3"}, "run_times": ["r²SCAN relaxation in our DFT code, 12 runs (264 to 265 atoms): 40 to 932 s each on 16 vCPUs (AMD EPYC, Intel Xeon).", "search of the defect's forms with the learned potential PET-MAD, 2 runs (264 atoms): 466 to 505 s each on 16 vCPUs (AMD EPYC).", "r²SCAN single point with a search for lower states in our DFT code, 4 runs (264 to 265 atoms): 95 to 247 s each on 16 vCPUs (AMD EPYC, Intel Xeon, Intel Xeon 6975P-C).", "r²SCAN rough single points on the proposed forms in our DFT code, 2 runs (264 atoms): 68 to 76 s each on 16 vCPUs (AMD EPYC).", "relaxations with a learned potential, and not DFT, 6 runs (264 atoms): 6 to 14 s each on one shared H100.", "HSE06 relaxation in our DFT code, 4 runs (264 to 265 atoms): 244 to 625 s each on 16 vCPUs (AMD EPYC, Intel Xeon).", "HSE06 single point with a search for lower states in our DFT code (265 atoms): 29 s on one H200.", "HSE06 single point with a search for lower states in our DFT code, 5 runs (264 atoms): 425 to 1,470 s each on 32 vCPUs (AMD EPYC, Intel Xeon).", "HISS single point with a search for lower states in our DFT code, 3 runs (264 atoms): 469 to 897 s each on 32 vCPUs (AMD EPYC, Intel Xeon).", "HISS single point with a search for lower states in our DFT code (265 atoms): 60 s on one H100.", "TASK single point with a search for lower states in our DFT code, 4 runs (264 to 265 atoms): 78 to 211 s each on 16 vCPUs (AMD EPYC).", "HSE06 relaxation in our DFT code, 2 runs (529 to 530 atoms): 26 to 220 s each on one H100.", "HSE06 relaxation in our DFT code, 2 runs (529 atoms): 712 to 802 s each on 32 vCPUs (AMD EPYC, Intel Xeon)."]}